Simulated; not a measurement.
{"formula": "Sr2TaNiS5", "space_group": "P2_1", "property": "orbital make-up of the electronic states", "method": {"name": "r²SCAN, with Löwdin's projections of the states", "program": "our DFT code", "known_error": "In our tests on 61 crystals, our DFT code and VASP agreed within 0.05 eV on a centre and 1 point on a share nine times in ten, but another choice of orbitals often changes a share by 10 to 60% of itself, and typically moves a centre by 0.1 eV, or by 0.3 for an early metal's d and 0.7 for a metal's p."}, "notes": ["Our DFT code projects the states on free atoms' orbitals, made orthogonal by Löwdin's method, and our own script averages over energy, so counts and shares are approximate.", "A shell's centre is the mean energy of the middle 80% of its filled states, over all its element's atoms, and its marks are the means around their 10% and 90% points. Its count includes its share of the bonds, so a formally empty shell has one too.", "Energies are from the valence-band top, and states are counted down to −12 eV, or −17 for Ta 5d and S 3p. A shell may have gaps between its marks, so its centre is a mean and needn't be a level. Weight in a distant band can pull a mark far out, and the centre too.", "The shares of the highest filled and the lowest empty state are means over any states that are degenerate with them. Those within 0.3 eV can differ, since a flatter band nearby can outweigh that state.", "The rest of the states lies in shells that aren't named, such as most elements' outer s, or in no orbital, as between the atoms. Most metals' empty p shells aren't projected on, so their neighbours' counts and shares take in part of that weight.", "The empty d shell of Sr is projected on for the shares, and not for the counts.", "The d shell of Sr is wide enough to take in part of the neighbours' states, so its weight in the filled states can be too high.", "These states are calculated without spin–orbit coupling, which would split Ta 5d.", "The remaining notes are on the crystal's structure and ground state.", "r²SCAN's large moments can open a gap in a chalcogenide or pnictide of Fe, Co or Ni that is really a metal, as FeSe is, though a real gap may also be over twice as wide.", "r²SCAN can choose the wrong magnetic order, or give one to a crystal that really has none."], "caution": "The crystal's structure or ground state is in some doubt; see the notes after the results.", "values": {"filled_shells": {"Ni 3d": {"electrons_per_atom": 8.6, "centre_eV": -2.19, "lower_mark_eV": -4.4, "upper_mark_eV": -0.4}, "Ta 5d": {"electrons_per_atom": 3.6, "centre_eV": null, "lower_mark_eV": null, "upper_mark_eV": -0.7}, "S 3p": {"electrons_per_atom": 4.9, "centre_eV": -3.0, "lower_mark_eV": -5.1, "upper_mark_eV": -1.0}}, "shares_within_0.3_eV_of_the_valence_band_top_percent": {"S 3p": 40, "Ni 3d": 38, "Ta 5d": 15, "Sr 4d": 4, "the rest": 4}, "shares_within_0.3_eV_of_the_conduction_band_bottom_percent": {"Ni 3d": 48, "S 3p": 25, "Ta 5d": 19, "Sr 4d": 3, "the rest": 5}, "shares_of_the_highest_filled_state_percent": {"S 3p": 47, "Ni 3d": 32, "Ta 5d": 15, "Sr 4d": 3, "the rest": 3}, "shares_of_the_lowest_empty_state_percent": {"Ta 5d": 38, "Ni 3d": 32, "S 3p": 18, "Sr 4d": 4, "the rest": 8}}, "structure": {"cell": {"a": 7.472, "b": 12.052, "c": 8.787, "beta": 102.24}, "sites": [["Sr", "2a", 0.055, 0, 0.2265], ["Sr", "2a", 0.0639, 0.6374, 0.2394], ["Sr", "2a", 0.4401, 0.502, 0.7626], ["Sr", "2a", 0.4429, 0.1356, 0.7542], ["Ni", "2a", 0.2088, 0.7569, 0.8307], ["Ni", "2a", 0.2946, 0.2541, 0.1328], ["Ta", "2a", 0.0779, 0.3343, 0.3878], ["Ta", "2a", 0.396, 0.8302, 0.6152], ["S", "2a", 0.027, 0.3527, 0.1122], ["S", "2a", 0.1447, 0.977, 0.5802], ["S", "2a", 0.1501, 0.687, 0.5946], ["S", "2a", 0.1709, 0.3206, 0.6807], ["S", "2a", 0.2487, 0.6048, 0.9848], ["S", "2a", 0.253, 0.0949, 0.0068], ["S", "2a", 0.3307, 0.8235, 0.3213], ["S", "2a", 0.3456, 0.1921, 0.3832], ["S", "2a", 0.3499, 0.47, 0.4105], ["S", "2a", 0.4632, 0.861, 0.888]], "relaxed_in": "r²SCAN", "starting_structure": "a calculated one from the Alexandria database"}, "ground_state": {"method": "r²SCAN", "program": "our DFT code", "energy_above_hull_meV_per_atom": 82, "magnetic_order": "antiferromagnetic"}, "notes_on_the_results": {"notes": ["Part of Ta 5d lies far down, among the s bands, which pull its lower mark down to −9.9 eV, and can pull its centre too, which comes out at −3.87 eV, so neither is given as a value.", "The remaining notes are on the crystal's structure and ground state.", "The crystal's relaxation began in space group Cmc2_1 with 18 atoms in the primitive cell, and didn't keep that symmetry.", "The pattern of the opposed spins is in doubt, since the order that was lowest in rougher runs seems to lack a change of structure by which the ground state gained.", "Against the structure on which the magnetic orders were first compared, the lowest one's relaxation shifts atoms by up to 0.20 Å."]}, "run_times": {"this_property": ["Our DFT code, r²SCAN single point with density of states, 2 runs (72 atoms, 3×3×3 k-mesh, 150-point k-mesh for the density of states, spin-polarised): 59 to 66 min each on 16 vCPUs (Intel Xeon).", "Of these, the runs added for the analysis of the shells (methods run: r²SCAN) used 18 vCPU-hours.", "Of these, the runs added for the analysis of the band edges (methods run: r²SCAN) used 16 vCPU-hours.", "A calculation may also rest on runs that weren't added for it."]}}